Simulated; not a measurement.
{"material": "amorphous W₆₁Si₂₇Mg₁₂", "family": "amorphous metals", "design": {"base": "W", "second": "Si", "second_percent": 27, "third": "Mg", "third_percent": 12, "fourth": null, "fourth_percent": 0}, "nominal_atomic_percent": {"Mg": 12.0, "Si": 27.0, "W": 61.0}, "method": "One cell of this glass, which learned potentials quenched from the melt and DFT then relaxed. One cell's values scatter about the glass's. So fast a quench leaves more disorder than a real glass has, and the composition may really crystallise or unmix. VASP then calculated the cells in r²SCAN at one k-point, without spin. A cell counts as relaxed if no force is over 0.15 eV/Å. For the moduli, our DFT code relaxed the atoms of this cell further, to a tolerance of 0.01 eV/Å, in r²SCAN at one k-point, at VASP's volume and with spin treated as in VASP. No atom moved by more than 0.04 Å. Our DFT code then relaxed the atoms again under each of six strains, at ±1%. A cell gives no moduli if an atom then moves by over 0.15 Å. One k-point is coarse for a metal, so a finer mesh could move the moduli either way. The moduli are Voigt's averages, an upper bound. Neighbours are counted within the mean of their solid-angle shells, and their means are over the atoms. The mean bond length averages each kind of bond's median. The formation energy is from the elements' crystals and molecules, whose runs had their own cutoff and k-meshes, with no correction.", "check_against_measurements": {"summary": "Against measurements on amorphous metals, this method's mean error, and its root-mean-square error in a change, were: density 3% high and 9% (31 cases); Young's modulus 9% low and 17% (58 cases, and 2 with no value). Over amorphous materials of all sorts, they were 1% high and 2% for 50 bond lengths, and 1% high and 13% for 53 coordination numbers. No formation energy or thermal conductivity was compared. Magnetisations were compared almost only for alloys rich in Fe, Co and Ni. The spins start parallel, so a dilute alloy can keep a moment here and really be no ferromagnet, as Co₄₅Y₅₅ did, with 0.12 T. Moduli for which DFT relaxed the atoms under strain, as here, weren't compared with measurements. In those that were, a learned potential proposed how the atoms shift, which relaxes them less fully, and so gives stiffer values. So this record's method is probably further below measured moduli, on average, than that comparison shows.", "properties": {"density": {"bar": "missed, with an error in a change of 9%, against a bar of 5.5% and 80% for predicting no change", "least_change_taken_as_resolved": "10%"}, "Young's modulus": {"bar": "unchecked", "least_change_taken_as_resolved": "22%"}}}, "atoms_in_the_cell": {"Mg": 12, "Si": 27, "W": 61}, "density_g_per_cm3": 12.802, "youngs_modulus_gpa": 160.329, "mean_coordination": 12.32, "mean_bond_length_angstrom": 2.846, "formation_energy_ev_per_atom": 0.196, "bulk_modulus_gpa": 180.009, "shear_modulus_gpa": 59.313, "failures": [], "structure_from_the_learned_potential": {"cubic_cell_side_angstrom": 11.684, "positions_angstrom": {"Mg": [[6.494, 2.575, 2.867], [3.153, 5.372, 9.316], [7.55, 0.796, 0.521], [10.881, 2.565, 0.783], [4.913, 4.759, 6.834], [7.236, 2.715, 6.249], [8.556, 3.931, 1.728], [4.324, 6.458, 3.347], [8.173, 0.149, 3.795], [10.509, 10.989, 8.107], [7.034, 10.392, 10.015], [7.237, 5.173, 4.233]], "Si": [[4.882, 3.867, 4.38], [0.877, 9.784, 0.649], [9.961, 5.352, 3.685], [7.921, 11.219, 6.871], [10.627, 0.784, 4.242], [10.639, 6.795, 10.842], [10.506, 1.758, 9.483], [3.507, 8.332, 0.825], [9.373, 9.193, 3.227], [1.526, 3.979, 7.484], [4.543, 10.613, 9.307], [1.246, 10.367, 8.277], [4.627, 7.268, 7.613], [2.401, 1.477, 5.839], [5.786, 3.154, 8.799], [6.361, 5.658, 1.566], [3.531, 3.309, 10.919], [0.185, 0.311, 1.499], [1.966, 8.019, 8.662], [5.793, 5.747, 10.333], [1.8, 6.373, 4.417], [9.505, 11.189, 10.35], [5.56, 11.675, 2.563], [4.726, 1.696, 5.865], [7.471, 9.265, 5.512], [8.75, 4.969, 6.413], [8.273, 3.063, 10.812]], "W": [[1.933, 2.131, 0.939], [6.748, 7.901, 3.579], [2.931, 10.986, 4.386], [11.278, 9.011, 9.872], [5.831, 0.563, 7.745], [7.349, 9.826, 1.742], [1.381, 4.635, 0.064], [1.562, 7.316, 11.101], [9.553, 3.11, 4.71], [2.312, 6.413, 6.8], [8.699, 8.92, 7.883], [0.362, 0.103, 10.666], [10.857, 5.498, 1.276], [0.476, 5.91, 8.886], [9.183, 7.316, 5.32], [2.461, 9.797, 10.476], [8.814, 8.507, 11.044], [1.258, 1.499, 3.472], [8.214, 5.831, 11.274], [8.09, 1.494, 8.775], [4.561, 1.604, 0.917], [9.604, 6.511, 8.395], [11.031, 8.12, 1.356], [4.515, 8.125, 10.056], [2.485, 4.021, 5.063], [11.376, 8.308, 7.104], [4.612, 8.638, 5.386], [6.006, 3.65, 0.015], [7.715, 4.659, 8.83], [1.893, 8.835, 5.833], [3.825, 1.648, 3.521], [1.796, 6.446, 1.884], [10.364, 4.36, 10.417], [2.729, 11.197, 1.581], [3.498, 2.274, 8.132], [4.91, 10.612, 0.217], [9.997, 10.052, 5.548], [7.011, 6.92, 6.623], [10.561, 3.677, 7.788], [9.779, 1.34, 6.665], [0.575, 11.373, 5.91], [2.91, 0.752, 10.253], [11.346, 7.565, 3.89], [5.893, 9.476, 7.541], [2.198, 8.653, 3.159], [5.461, 1.171, 10.221], [6.221, 7.915, 0.405], [9.88, 10.472, 0.961], [4.735, 9.358, 2.731], [5.6, 11.032, 5.076], [0.211, 2.679, 5.629], [11.376, 5.508, 5.99], [0.9, 1.263, 7.973], [8.673, 6.939, 2.068], [0.654, 4.299, 3.203], [3.367, 11.118, 7.052], [0.177, 10.321, 3.329], [3.968, 5.817, 0.335], [7.022, 7.509, 9.22], [1.063, 3.006, 9.874], [3.538, 3.942, 2.106]]}}, "structure_relaxed_by_dft": {"cubic_cell_side_angstrom": 11.674, "positions_angstrom": {"Mg": [[6.517, 2.569, 2.921], [3.145, 5.362, 9.338], [7.551, 0.805, 0.528], [10.783, 2.532, 0.771], [4.874, 4.776, 6.806], [7.308, 2.786, 6.219], [8.518, 3.948, 1.788], [4.408, 6.468, 3.272], [8.174, 0.189, 3.851], [10.492, 10.965, 8.053], [7.008, 10.374, 10.088], [7.186, 5.244, 4.209]], "Si": [[4.874, 3.869, 4.366], [0.837, 9.811, 0.612], [9.903, 5.426, 3.734], [7.925, 11.213, 6.909], [10.661, 0.773, 4.18], [10.61, 6.718, 10.841], [10.522, 1.699, 9.356], [3.508, 8.305, 0.842], [9.43, 9.196, 3.182], [1.477, 3.964, 7.499], [4.56, 10.678, 9.324], [1.214, 10.305, 8.235], [4.644, 7.278, 7.611], [2.464, 1.411, 5.844], [5.721, 3.225, 8.816], [6.401, 5.676, 1.537], [3.501, 3.306, 10.925], [0.163, 0.315, 1.481], [1.925, 7.987, 8.658], [5.774, 5.701, 10.35], [1.862, 6.382, 4.451], [9.466, 11.176, 10.275], [5.69, 0.008, 2.536], [4.818, 1.822, 5.867], [7.436, 9.253, 5.624], [8.755, 5.024, 6.324], [8.219, 3.072, 10.85]], "W": [[1.852, 2.077, 0.882], [6.815, 8.04, 3.58], [2.891, 10.916, 4.452], [11.249, 8.968, 9.869], [5.884, 0.646, 7.749], [7.379, 9.851, 1.716], [1.337, 4.603, 0.077], [1.538, 7.323, 11.122], [9.555, 3.153, 4.609], [2.344, 6.333, 6.843], [8.664, 8.944, 8.067], [0.308, 0.098, 10.618], [10.838, 5.44, 1.312], [0.478, 5.895, 8.926], [9.229, 7.405, 5.349], [2.456, 9.8, 10.444], [8.836, 8.467, 11.091], [1.332, 1.47, 3.459], [8.191, 5.747, 11.243], [8.099, 1.65, 8.727], [4.513, 1.577, 0.972], [9.617, 6.518, 8.328], [11.075, 8.064, 1.308], [4.512, 8.178, 10.04], [2.478, 4.004, 5.081], [11.36, 8.362, 7.098], [4.624, 8.651, 5.385], [5.99, 3.623, 0.09], [7.711, 4.64, 8.775], [1.964, 8.702, 5.902], [3.886, 1.576, 3.571], [1.819, 6.405, 1.9], [10.33, 4.288, 10.365], [2.744, 11.149, 1.618], [3.473, 2.272, 8.123], [4.9, 10.589, 0.227], [9.903, 10.07, 5.513], [7.011, 6.921, 6.629], [10.445, 3.676, 7.702], [9.778, 1.293, 6.555], [0.579, 11.294, 5.849], [2.893, 0.757, 10.244], [11.382, 7.521, 3.831], [5.885, 9.523, 7.594], [2.221, 8.621, 3.172], [5.406, 1.231, 10.237], [6.188, 7.929, 0.39], [9.867, 10.472, 0.902], [4.728, 9.377, 2.762], [5.567, 11.014, 5.028], [0.231, 2.618, 5.585], [11.394, 5.506, 5.991], [0.897, 1.209, 7.905], [8.692, 6.979, 1.983], [0.646, 4.351, 3.273], [3.362, 10.982, 7.069], [0.188, 10.304, 3.265], [3.945, 5.778, 0.32], [6.98, 7.463, 9.235], [1.02, 3.017, 9.831], [3.434, 3.879, 2.128]]}}, "run_times": ["tight r²SCAN relaxation in our DFT code, 6 runs (100 atoms): 28 to 76 s each on 16 vCPUs (AMD EPYC, Intel Xeon).", "r²SCAN relaxations in our DFT code at a strain of each sign, 18 runs (100 atoms): 44 to 158 s each on 16 vCPUs (AMD EPYC, Intel Xeon)."]}